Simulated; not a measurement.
{"material": "amorphous Y₈₆La₈Al₆ oxide", "family": "amorphous high-κ oxides", "design": {"base": "Y", "second": "Al", "second_percent": 6, "third": "La", "third_percent": 8, "fourth": null, "fourth_percent": 0, "nitrogen": 0}, "nominal_atomic_percent": {"Al": 2.4, "La": 3.2, "O": 60.0, "Y": 34.4}, "method": "One cell of this glass, which learned potentials quenched from the melt and DFT then relaxed. One cell's values scatter about the glass's. Springs kept the hot anions from pairing. So fast a quench leaves more disorder than a real glass has, and the composition may really crystallise or unmix. VASP then calculated the cells in r²SCAN+rVV10 at one k-point, without spin. A cell counts as relaxed if no force is over 0.15 eV/Å. A learned potential proposes how the ions follow a strain or a field, and directions in which it slides are pinned. That can leave one cell's modulus a fifth too high. The moduli are Voigt's averages, an upper bound. Neighbours are counted within 1.32 times the cation's usual distance to its three nearest anions, and their means are over the cations. The mean bond length averages each kind of bond's median. The formation energy is from the elements' crystals and molecules, whose runs had their own cutoff and k-meshes, with no correction. The electrons' responses are plain r²SCAN's. The spectrum is of independent electrons on a finer mesh, with the empty bands raised by HSE06's shift. Tauc's line is fitted where α is 30,000 to 200,000 per cm, and no gap is given where it ends well below the cells' lowest transitions. The index is at 633 nm, from ε∞ in a finite field, with that spectrum's dispersion.", "check_against_measurements": {"summary": "Against measurements on dense films and bulk glasses of oxides and oxynitrides, this method's mean error, and its root-mean-square error in a change, were: density 1% low and 5% (45 cases); Young's modulus 18% low and 21% (29 cases); index 1% high and 3% (34 cases); dielectric constant κ 3% low and 37% (76 cases); Tauc gap 13% low and 23% (31 cases, and 1 with no value). Over amorphous materials of all sorts, they were 1% high and 2% for 50 bond lengths, and 1% high and 13% for 53 coordination numbers. No formation energy or thermal conductivity was compared.", "properties": {"density": {"bar": "met", "least_change_taken_as_resolved": "12%"}, "Young's modulus": {"bar": "missed, with an error in a change of 21% (23% among films), against a bar of 11% and 64% for predicting no change", "least_change_taken_as_resolved": "26%"}, "refractive index": {"bar": "missed, with an error in a change of 4.1% among films, against a bar of 3.5% and 19% for predicting no change", "least_change_taken_as_resolved": "7%"}, "dielectric constant κ": {"bar": "missed, with an error in a change of 37% (45% among films), against a bar of 15% and 90% for predicting no change", "least_change_taken_as_resolved": "57%"}, "Tauc gap": {"bar": "missed, with an error in a change of 23%, against a bar of 9% and 39% for predicting no change", "least_change_taken_as_resolved": "26%"}, "mean bond length": {"bar": "missed, with an error in a change of 2.7% among films, against a bar of 2% and 22% for predicting no change", "least_change_taken_as_resolved": "4%"}, "mean coordination number": {"bar": "missed, with an error in a change of 13% (15% among films), against a bar of 10% and 69% for predicting no change", "least_change_taken_as_resolved": "17%"}}}, "atoms_in_the_cell": {"Al": 2, "La": 4, "O": 60, "Y": 34}, "density_g_per_cm3": 5.191, "youngs_modulus_gpa": 119.24, "mean_coordination": 6.0, "mean_bond_length_angstrom": 2.274, "formation_energy_ev_per_atom": -3.775, "static_dielectric_constant": 18.088, "refractive_index": 1.988, "tauc_gap_ev": 5.502, "bulk_modulus_gpa": 102.349, "shear_modulus_gpa": 45.657, "electronic_dielectric_constant": 3.843, "hse06_gap_between_levels_at_gamma_ev": 5.136, "failures": [], "structure_from_the_learned_potential": {"cubic_cell_side_angstrom": 11.366, "positions_angstrom": {"Al": [[0.008, 5.202, 1.646], [9.39, 4.173, 4.123]], "La": [[5.415, 9.753, 2.432], [4.903, 4.783, 2.362], [6.154, 3.982, 9.48], [0.164, 8.276, 0.079]], "O": [[3.136, 10.574, 7.271], [6.494, 2.926, 0.486], [9.824, 4.987, 2.48], [11.356, 4.797, 11.323], [3.184, 5.799, 1.066], [1.768, 4.914, 6.734], [7.207, 5.129, 7.528], [8.228, 4.967, 10.673], [1.031, 1.712, 0.13], [2.136, 1.565, 7.986], [2.438, 8.845, 0.912], [7.022, 5.851, 1.93], [8.483, 10.435, 10.546], [2.536, 2.628, 5.178], [9.534, 2.388, 0.346], [1.297, 0.808, 2.858], [0.28, 6.899, 2.018], [4.449, 8.504, 9.113], [5.594, 2.606, 3.782], [3.951, 2.685, 10.048], [1.596, 8.98, 4.074], [8.793, 2.785, 3.063], [0.051, 0.05, 5.689], [10.22, 8.667, 4.285], [2.004, 4.519, 9.429], [4.576, 5.174, 7.513], [10.505, 5.827, 4.893], [10.322, 5.061, 8.192], [4.641, 7.704, 3.163], [5.601, 6.145, 10.185], [1.982, 7.645, 7.069], [5.292, 2.35, 7.488], [7.819, 2.042, 5.833], [11.096, 10.283, 1.353], [7.078, 0.131, 1.601], [10.55, 3.127, 4.997], [9.25, 11.189, 3.499], [1.761, 7.436, 9.966], [0.145, 9.969, 9.367], [10.471, 7.787, 7.352], [7.635, 8.098, 9.182], [7.676, 8.561, 3.145], [5.888, 0.523, 10.144], [3.697, 11.27, 4.655], [5.803, 8.608, 0.346], [5.05, 7.806, 6.078], [5.049, 5.271, 4.657], [9.248, 7.925, 0.871], [10.589, 1.931, 8.459], [3.638, 2.997, 1.605], [0.904, 3.872, 2.39], [2.005, 6.173, 4.35], [7.921, 2.384, 9.177], [3.975, 0.129, 1.751], [7.961, 5.071, 4.755], [6.512, 10.659, 4.64], [7.716, 7.763, 6.06], [8.822, 10.891, 7.098], [5.823, 10.689, 7.79], [2.711, 11.07, 10.172]], "Y": [[7.411, 6.941, 11.275], [2.179, 3.827, 0.071], [2.458, 7.509, 2.708], [6.429, 6.989, 4.38], [2.293, 9.134, 8.649], [6.016, 7.004, 7.959], [0.457, 7.631, 5.435], [10.021, 1.522, 6.407], [0.073, 10.475, 3.678], [4.087, 0.663, 8.731], [3.537, 1.679, 3.442], [3.074, 3.563, 7.869], [9.445, 7.099, 2.983], [3.865, 7.365, 10.956], [4.823, 1.613, 0.394], [7.125, 1.032, 7.627], [0.87, 6.039, 8.412], [2.083, 0.605, 5.985], [6.213, 3.813, 5.848], [7.369, 1.236, 3.683], [8.43, 9.669, 5.133], [9.876, 3.707, 9.751], [0.725, 0.8, 9.493], [9.077, 6.059, 6.697], [9.49, 9.383, 8.551], [11.055, 2.069, 1.944], [1.064, 4.224, 4.769], [3.46, 6.302, 5.981], [7.902, 1.136, 10.997], [8.798, 10.025, 1.557], [8.173, 4.02, 1.299], [4.831, 9.983, 5.984], [6.241, 9.719, 9.855], [2.008, 11.045, 0.96]]}}, "structure_relaxed_by_dft": {"cubic_cell_side_angstrom": 11.368, "positions_angstrom": {"Al": [[0.006, 5.211, 1.67], [9.408, 4.19, 4.137]], "La": [[5.432, 9.787, 2.422], [4.914, 4.766, 2.351], [6.166, 3.98, 9.462], [0.19, 8.249, 0.088]], "O": [[3.139, 10.559, 7.26], [6.479, 2.942, 0.481], [9.821, 4.995, 2.485], [11.348, 4.824, 11.347], [3.191, 5.812, 1.08], [1.751, 4.915, 6.728], [7.179, 5.132, 7.517], [8.243, 4.965, 10.685], [1.031, 1.715, 0.142], [2.145, 1.544, 7.971], [2.458, 8.852, 0.925], [7.028, 5.862, 1.944], [8.476, 10.447, 10.525], [2.547, 2.629, 5.185], [9.53, 2.387, 0.356], [1.299, 0.81, 2.88], [0.288, 6.905, 2.046], [4.453, 8.506, 9.122], [5.612, 2.61, 3.766], [3.952, 2.709, 10.025], [1.594, 8.983, 4.102], [8.826, 2.787, 3.069], [0.048, 0.042, 5.697], [10.221, 8.664, 4.269], [1.889, 4.436, 9.416], [4.535, 5.196, 7.562], [10.488, 5.806, 4.892], [10.295, 5.085, 8.212], [4.636, 7.761, 3.201], [5.601, 6.139, 10.207], [1.976, 7.64, 7.073], [5.298, 2.347, 7.478], [7.83, 2.039, 5.828], [11.114, 10.27, 1.356], [7.103, 0.143, 1.599], [10.558, 3.121, 5.007], [9.268, 11.199, 3.489], [1.79, 7.412, 9.971], [0.153, 9.954, 9.383], [10.462, 7.79, 7.346], [7.628, 8.094, 9.173], [7.677, 8.583, 3.127], [5.892, 0.533, 10.131], [3.716, 11.282, 4.651], [5.821, 8.624, 0.347], [5.06, 7.792, 6.094], [5.039, 5.268, 4.653], [9.259, 7.93, 0.858], [10.61, 1.93, 8.469], [3.624, 3.001, 1.601], [0.901, 3.874, 2.397], [1.993, 6.173, 4.353], [7.942, 2.379, 9.168], [3.974, 0.148, 1.745], [7.953, 5.041, 4.766], [6.516, 10.667, 4.636], [7.733, 7.764, 6.012], [8.821, 10.893, 7.092], [5.82, 10.681, 7.78], [2.722, 11.083, 10.174]], "Y": [[7.423, 6.938, 11.274], [2.151, 3.838, 0.081], [2.468, 7.521, 2.725], [6.424, 6.989, 4.364], [2.294, 9.13, 8.649], [5.981, 7.0, 7.982], [0.445, 7.617, 5.434], [10.027, 1.522, 6.419], [0.07, 10.472, 3.684], [4.095, 0.664, 8.709], [3.544, 1.689, 3.441], [3.05, 3.559, 7.868], [9.436, 7.108, 2.973], [3.882, 7.38, 10.978], [4.799, 1.63, 0.367], [7.128, 1.022, 7.622], [0.857, 6.032, 8.412], [2.088, 0.594, 5.969], [6.225, 3.798, 5.82], [7.396, 1.237, 3.68], [8.429, 9.672, 5.126], [9.901, 3.702, 9.765], [0.74, 0.798, 9.501], [9.052, 6.059, 6.705], [9.497, 9.39, 8.55], [11.045, 2.068, 1.974], [1.067, 4.217, 4.769], [3.457, 6.3, 5.985], [7.898, 1.143, 10.994], [8.82, 10.03, 1.535], [8.176, 4.018, 1.307], [4.829, 9.967, 5.971], [6.251, 9.725, 9.851], [2.003, 11.052, 0.967]]}}, "run_times": ["melt and quench on the learned potential PET-MAD-S 1.6 (with VASP's single points, to correct its pressure), 6 runs (100 atoms): 8,146 to 15,753 s each on 4 vCPUs (AMD EPYC).", "r²SCAN+rVV10 relaxation in VASP, 5 runs (100 atoms): 310 to 1,238 s each on 16 vCPUs (AMD EPYC, Intel Xeon).", "r²SCAN response to a field in VASP, 3 runs (100 atoms): 1,813 to 2,669 s each on 16 vCPUs (AMD EPYC, Intel Xeon).", "r²SCAN+rVV10 force constants in VASP, 3 runs (100 atoms): 886 to 940 s each on 16 vCPUs (AMD EPYC, Intel Xeon).", "r²SCAN+rVV10 elastic constants in VASP, 5 runs (100 atoms): 1,001 to 1,176 s each on 16 vCPUs (AMD EPYC, Intel Xeon).", "HSE06 levels in VASP, 3 runs (100 atoms): 365 to 639 s each on 16 vCPUs (AMD EPYC, Intel Xeon).", "r²SCAN optical spectrum in VASP, 3 runs (100 atoms): 804 to 1,278 s each on 16 vCPUs (Intel Xeon)."]}